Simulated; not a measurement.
{"formula": "BaAg2F8", "space_group": "I-4", "property": "electronic permittivity and Born charges", "method": {"name": "HSE06 perturbation theory, with the ions held, on the structure from r²SCAN", "program": "dft", "known_error": "In our tests of HSE06 on 19 crystals without moments, the electronic permittivity was typically 2% from the measured one, and at worst 35% too low."}, "notes": ["The indices and the reflectance, at normal incidence, hold well below the gap and above the vibrations, and the polarisability is by Clausius and Mossotti's relation. A single permittivity is a mean over directions, and the single index and the reflectance follow from the mean electronic permittivity. The principal indices are listed lowest first, and the birefringence is their spread.", "Tensors have x along a and y in the plane of a and b, and a Born tensor is that of the atom at its site's listed position, with a row for each direction of the field. An element's sites are numbered in the structure's order.", "The structure's stability wasn't tested in HSE06.", "The remaining notes are on the crystal's structure and ground state.", "In our tests on oxides and fluorides of Cu or Ag that is beyond divalent, the gap in r²SCAN was typically 45 to 65% narrower than HSE06's, which may itself be too wide."], "structure": {"cell": {"a": 9.769, "c": 7.175}, "sites": [["Ag", "8g", 0.1607, 0.2166, 0.6182], ["Ba", "2a", 0, 0, 0], ["Ba", "2c", 0, 0.5, 0.25], ["F", "8g", 0.0213, 0.827, 0.7011], ["F", "8g", 0.041, 0.7822, 0.2878], ["F", "8g", 0.105, 0.6065, 0.9562], ["F", "8g", 0.1577, 0.2482, 0.025]], "relaxed_in": "r²SCAN", "starting_structure": "a guess, made by putting other elements into another crystal's structure, and relaxing or resizing it with learned potentials"}, "values": {"electronic_permittivity": 2.66, "refractive_index": 1.63, "principal_refractive_indices": [1.516, 1.684, 1.684], "birefringence": 0.168, "reflectance_below_the_gap": 0.057, "electronic_polarisability_Å3_per_formula_unit": 14.5, "electronic_permittivity_tensor": [[2.84, 0, 0], [0, 2.84, 0], [0, 0, 2.3]], "born_charges_e": [{"site": "Ag", "mean": 2.31, "tensor": [[2.61, -0.06, -0.21], [0.08, 2.68, -0.4], [-0.27, -0.57, 1.65]]}, {"site": "Ba1", "mean": 2.83, "tensor": [[2.69, 0.29, 0], [-0.29, 2.69, 0], [0, 0, 3.12]]}, {"site": "Ba2", "mean": 2.95, "tensor": [[2.95, 0.33, 0], [-0.33, 2.95, 0], [0, 0, 2.96]]}, {"site": "F1", "mean": -0.9, "tensor": [[-1.32, -0.29, -0.26], [-0.29, -0.55, -0.19], [-0.21, -0.2, -0.83]]}, {"site": "F2", "mean": -0.95, "tensor": [[-1.34, -0.36, -0.24], [-0.23, -0.8, -0.1], [-0.23, -0.11, -0.72]]}, {"site": "F3", "mean": -0.94, "tensor": [[-1.44, -0.38, 0.55], [-0.33, -0.54, 0.32], [0.5, 0.29, -0.85]]}, {"site": "F4", "mean": -0.97, "tensor": [[-1.46, -0.37, -0.29], [-0.37, -0.67, -0.06], [-0.28, -0.11, -0.77]]}]}, "ground_state": {"method": "r²SCAN", "program": "dft", "energy_above_hull_meV_per_atom": 0, "magnetic_order": "none"}, "run_times": {"this_property": ["HSE06 single point (22 atoms, 3×3×3 k-mesh): 53 s on 16 vCPUs (Intel Xeon).", "HSE06 DFPT permittivity and Born charges with their ground state (22 atoms, 3×3×3 k-mesh, further k-points of its own for the field's response): 62 s on 32 vCPUs (Intel Xeon).", "Together these used 47 vCPU-minutes."]}}